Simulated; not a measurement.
{"formula": "Ca5Si2P", "space_group": "I4/mcm", "property": "electric field gradients and quadrupole couplings", "method": {"name": "r²SCAN", "program": "dft", "known_error": "In our tests on 74 crystals, none a known magnet or with a U, 83 quadrupole couplings lay typically 10% from the measured ones, but small ones can be far off, and in four salts with nearly degenerate d orbitals Fe's Mössbauer splittings were mostly 1.6 to 3 times too large."}, "notes": ["The gradients are for atoms at rest. Vzz is the tensor's principal value of largest size. A coupling is the size of eQVzz/h, for the isotope's tabulated quadrupole moment Q (Stone, IAEA, INDC(NDS)-0833, 2021). A site's number counts its element's sites in the structure's order.", "The gradients are those of the magnetic state, whose order, uneven filling of the orbitals or slight distortion can give a site a gradient or an asymmetry that the structure's symmetry forbids. Where it makes a site's atoms differ, the largest is given. An NQR line leaves out the hyperfine field of that order, which would split it."], "caution": "Some of these results are doubtful; see the notes after them.", "structure": {"cell": {"a": 7.583, "c": 14.312}, "sites": [["Ca", "4c", 0, 0, 0], ["Ca", "16l", 0.1741, 0.6741, 0.1447], ["Si", "8h", 0.3859, 0.8859, 0], ["P", "4a", 0, 0, 0.25]], "relaxed_in": "r²SCAN", "starting_structure": "a calculated one from the Alexandria database"}, "values": {"sites": {"Ca1": {"Vzz_1e21_V_per_m2": 6.08, "asymmetry": 0.0, "Vzz_axis": "along c", "isotope": "43Ca", "quadrupole_coupling_size_MHz": 6.0, "highest_NQR_line_MHz": 1.29}, "Ca2": {"Vzz_1e21_V_per_m2": 0.81, "asymmetry": 0.23, "Vzz_axis": "at 53° to its shortest bond (to Si)", "isotope": "43Ca", "quadrupole_coupling_size_MHz": 0.796, "highest_NQR_line_MHz": 0.17}, "Si": {"Vzz_1e21_V_per_m2": 3.61, "asymmetry": 0.4}, "P": {"Vzz_1e21_V_per_m2": 0.75, "asymmetry": 0.0}}}, "ground_state": {"method": "r²SCAN", "program": "dft", "energy_above_hull_meV_per_atom": 33, "magnetic_order": "ferromagnetic", "kind_of_order_is_decided_in_this_method": false}, "notes_on_the_results": {"notes": ["At Si and P, a coarser mesh of k-points may change the gradient by up to a quarter, or by 0.04 × 10²¹ V/m² where it is small.", "The remaining notes are on the crystal's structure and ground state.", "The magnetic order is undecided, since a rougher run with opposed spins, which are slight within the atomic spheres, ended near or below parallel spins and wasn't followed up. DFT often gives a metal weak moments that the real one lacks, so this one's may not be real."]}, "run_times": {"this_property": ["r²SCAN single point with electric field gradients, 2 runs (16 atoms, spin-polarised): 26 s (245 k-points) and 37 s (432 k-points) on 16 vCPUs (AMD EPYC)."]}}